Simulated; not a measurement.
{"formula": "Fe4Co3", "space_group": "C2/m", "property": "plasma frequency and Fermi velocity", "method": {"name": "r²SCAN", "program": "The DFT code and BoltzTraP2 26.3.1", "known_error": "In our tests on 28 metals, its plasma frequencies missed the measured ones by 13% in the median and were mostly too high, most of all in the magnets Fe and FeSn, at 1.7 and 2.6 times the measured."}, "notes": ["BoltzTraP2 interpolated the bands from 15721 irreducible k-points. The sums over the Fermi surface are at 300 K, without spin–orbit coupling. The plasma frequency is Drude's, unscreened. All electrons are taken to have one mean free path λ, which isn't calculated. Correlations that make electrons heavier are left out.", "These are the figures of the magnetic order that is given, and can change much with that order.", "The remaining notes are on the crystal's structure and ground state.", "r²SCAN puts the magnetic metals Cr, Fe and Co too low in energy beside many of their compounds, so one that has been made can seem unstable, most of all where that element is among its competing phases.", "r²SCAN can give a metal moments that are too large, or that the real one lacks, and can choose the wrong order."], "caution": "The crystal's structure or ground state is in some doubt; see the notes after the results.", "structure": {"cell": {"a": 9.019, "b": 2.828, "c": 6.348, "beta": 98.36}, "sites": [["Fe", "4i", 0.2889, 0, 0.8557], ["Fe", "4i", 0.4309, 0, 0.2869], ["Co", "2a", 0, 0, 0], ["Co", "4i", 0.1431, 0, 0.4296]], "relaxed_in": "r²SCAN", "starting_structure": "a calculated one from the Alexandria database"}, "values": {"plasma_frequency_eV": 6.74, "rms_fermi_velocity_1e5_m_per_s": 7.15, "resistivity_times_mean_free_path_1e-16_ohm_m2": 9.47, "lowest_plasma_frequency_eV": 6.66, "highest_plasma_frequency_eV": 6.83, "resistivity_times_mean_free_path_along_best_axis_1e-16_ohm_m2": 9.13, "resistivity_times_mean_free_path_along_worst_axis_1e-16_ohm_m2": 9.98, "spin_polarisation_of_current_percent": 71}, "ground_state": {"method": "r²SCAN", "program": "dft", "energy_above_hull_meV_per_atom": 36, "magnetic_order": "ferromagnetic"}, "notes_on_the_results": {"notes": ["The plasma frequency is 6.83 eV at 18° from the normal to the bc plane, 6.72 at 18° from c and 6.66 along b, with a root mean square of 6.74.", "The resistivity times λ is 9.13 × 10⁻¹⁶ Ω m² along b, 9.35 at 7° from [101] and 9.98 at 12° from [10−1], with a harmonic mean of 9.47.", "The mean plasma frequency is 6.23 eV for the majority spin and 2.56 eV for the minority spin, which add in squares. In these sums the two spins have 0.13 and 0.26 states per eV and atom, with root-mean-square velocities of 11.3 and 3.34 × 10⁵ m/s. With one relaxation time, the current's spin polarisation is 71%, in favour of the majority spin.", "The remaining notes are on the crystal's structure and ground state.", "Another structure of this formula, one from Alexandria in space group I4/mmm, lies 29 meV per atom below the crystal."]}, "run_times": {"this_property": ["r²SCAN single point with band energies, 55 runs (7 atoms, 1,152 k-points, spin-polarised): from 15 s (bands at 492 k-points) to 37 s (bands at 481 k-points) on 16 vCPUs, summing to 20 min.", "BoltzTraP2, band interpolation and Boltzmann transport, 3 runs (7 atoms): from 25 s (13 bands, 264 irreducible k-points) to 45 s (14 bands, 1,926 irreducible k-points) on 4 vCPUs (AMD EPYC), summing to 1.7 min.", "BoltzTraP2, band interpolation and Boltzmann transport, 2 runs (7 atoms, 14 bands): 1.7 min (5,905 irreducible k-points) and 15 min (15,721 irreducible k-points) on 32 vCPUs (AMD EPYC).", "Together these used 14 vCPU-hours."]}}